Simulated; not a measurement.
{"material": "CuZn on BAs(001)", "family": "metallic compounds on III–V and II–VI semiconductors", "design": {"semiconductor": "BAs", "face": "(001)", "contact": "CuZn"}, "name": "CuZn on BAs(001)", "semiconductor": "BAs", "semiconductor_face": "(001)", "contact": "CuZn", "contact_structure": "relaxed from COD 9008814", "contact_space_group": "Pm-3m", "spin": "none, so any magnetic order is left out", "terminating_element": null, "segregated_element": null, "method": "Periodic cells of alternating semiconductor and contact, each with two interfaces and its own orientation of the contact, which takes the strain. The learned potential PET-MAD chose each cell's endings and arrangement. Our DFT code then relaxed all but the semiconductor's middle in r²SCAN (PAW, 480 eV). A barrier joins r²SCAN's Fermi level to the bulk's HSE06 band edges through the electrostatic potential in that middle, with spin–orbit coupling in the valence edge. It and the interface energy are means of the cell's two interfaces. The interface energy is against the bulk semiconductor and the strained contact, whose strain energy is the learned potential's, at the chemical potentials given, which are in the middle of any range that is left free, and against the pure element for any added atoms. That with no reservoir has each cell at the potentials that favour it least, of those that the two crystals allow. A relaxation has settled once its forces are under 0.12 eV/Å and the next step promises under 0.03 eV, or once they are under 0.35 eV/Å and two steps have gained under 0.03 eV.", "check_against_measurements": {"summary": "This method failed its comparison with measurements on such contacts. Against 47 published barriers of cleanly laid contacts on III–V crystals, nearly all pure metals and two on an antimony-covered face, it was 0.30 eV off (root mean square), and 0.19 eV too low on average. The difference between two contacts on one crystal was 0.22 eV off, which is worse than the 0.17 eV of predicting none, though the difference between two semiconductors under one metal did beat that. These compounds, the ordered alloys and interface energies are unchecked. So these values are this method's, and aren't known to be a real contact's.", "properties": {}}, "notes": ["arsenic's chemical potential is against its layers as r²SCAN relaxed them, which lie much further apart than in grey arsenic", "every interface is clean and at 0 K; the search lets the outer 3 to 4 Å of each crystal mix, which for a reactive metal can take up most or all of the contact, as that may be only 11 Å thick", "the search is short and can miss the lowest arrangement, and the barriers have no image lowering or band bending", "the k-mesh is shifted to leave out the zone's centre, so states at a band's very edge aren't sampled; a negative barrier means that the Fermi level lies in the band, and its size is rough", "VASP supplied the band edges' small steps from the k-mesh to the true extrema, and the spin–orbit shift"], "caution": "Some of these results are doubtful; see the notes after them.", "electron_barrier_eV": 1.33, "hole_barrier_eV": 0.43, "hse06_band_gap_eV": 1.76, "interface_energy_J_per_m2": 0.97, "interface_energy_with_no_reservoir_J_per_m2": 1.12, "values_are": "means over the cells", "cells_without_a_result": 0, "barrier_standard_error_eV": 0.1, "barrier_standard_error_is": "from the 0.14 eV by which such a contact's cells usually scatter", "chemical_potentials_against_the_elements_eV": {"B": -0.1, "As": -0.1, "Cu": -0.11, "Zn": -0.11}, "cells": [{"contact_face": "(100)", "contact_strains_percent": [3.7, 3.7], "area_angstrom2": 45.8, "formula": "As37B32Cu25Zn30", "electron_barrier_eV": 1.29, "hole_barrier_eV": 0.48, "interface_energy_J_per_m2": 1.01, "k_mesh": [4, 4, 1], "largest_force_eV_per_angstrom": 0.066, "relaxation_settled": true, "thickest_mixed_layer_angstrom": 1.2, "contact_atoms": 55, "contact_atoms_over_3.6_angstrom_from_the_semiconductors": 40, "structure_from_the_learned_potential": {"lattice_angstrom": [[6.769, 0.0, 0.0], [0.0, 6.769, 0.0], [-0.596, -2.143, 37.928]], "species": ["Zn", "Zn", "Zn", "Zn", "Zn", "Cu", "Cu", "Cu", "Cu", "Cu", "Zn", "Zn", "Zn", "Zn", "Zn", "As", "As", "As", "As", "B", "B", "B", "B", "As", "As", "As", "As", "B", "B", "B", "B", "As", "As", "As", "As", "B", "B", "B", "B", "As", "As", "As", "As", "B", "B", "B", "B", "As", "As", "As", "As", "B", "B", "B", "B", "As", "As", "As", "As", "B", "B", "B", "B", "As", "As", "As", "As", "B", "B", "B", "B", "As", "As", "As", "As", "B", "B", "B", "B", "As", "As", "As", "As", "Zn", "Zn", "Zn", "Zn", "Zn", "As", "Cu", "Cu", "Cu", "Cu", "Cu", "Zn", "Zn", "Zn", "Zn", "Zn", "Cu", "Cu", "Cu", "Cu", "Cu", "Zn", "Zn", "Zn", "Zn", "Zn", "Cu", "Cu", "Cu", "Cu", "Cu", "Zn", "Zn", "Zn", "Zn", "Zn", "Cu", "Cu", "Cu", "Cu", "Cu"], "cartesian_positions_angstrom": [[5.084, 3.382, -14.175], [3.655, 6.048, -14.127], [6.509, 0.72, -14.122], [2.473, 1.953, -14.113], [0.928, 4.818, -14.113], [2.892, 4.024, -12.76], [0.516, 2.744, -12.762], [5.649, 5.589, -12.695], [4.513, 1.166, -12.692], [1.702, 6.771, -12.65], [5.088, 3.378, -11.643], [0.84, 4.851, -11.334], [2.562, 1.919, -11.331], [3.596, 5.907, -11.221], [6.572, 0.857, -11.225], [3.338, 2.176, -8.977], [0.052, 4.597, -8.977], [6.751, 2.047, -8.951], [3.406, 4.724, -8.947], [5.1, 4.984, -7.797], [5.057, 1.788, -7.798], [1.68, 1.793, -7.763], [1.707, 4.978, -7.762], [5.079, 0.002, -6.698], [1.694, 0.002, -6.683], [5.078, 3.386, -6.489], [1.693, 3.385, -6.464], [3.389, 3.383, -5.32], [3.388, 6.762, -5.451], [-0.004, 3.387, -5.319], [-0.001, 6.779, -5.451], [3.386, 5.095, -4.187], [3.39, 1.67, -4.189], [-0.004, 5.101, -4.189], [-0.0, 1.676, -4.186], [5.077, 1.692, -2.992], [5.077, 5.077, -2.992], [1.692, 1.692, -2.992], [1.692, 5.077, -2.992], [5.077, 3.384, -1.795], [5.077, 6.769, -1.795], [1.692, 3.384, -1.795], [1.692, 6.769, -1.795], [0.0, 6.769, -0.598], [0.0, 3.384, -0.598], [3.384, 6.769, -0.598], [3.384, 3.384, -0.598], [0.0, 1.692, 0.598], [0.0, 5.077, 0.598], [3.384, 1.692, 0.598], [3.384, 5.077, 0.598], [1.692, 5.077, 1.795], [1.692, 1.692, 1.795], [5.077, 5.077, 1.795], [5.077, 1.692, 1.795], [1.692, 6.769, 2.992], [1.692, 3.384, 2.992], [5.077, 6.769, 2.992], [5.077, 3.384, 2.992], [3.371, 3.387, 4.187], [3.37, 6.771, 4.183], [0.013, 3.38, 4.192], [0.013, 6.763, 4.188], [3.365, 5.085, 5.382], [3.359, 1.691, 5.378], [0.026, 5.075, 5.391], [0.016, 1.682, 5.387], [5.075, 5.08, 6.517], [5.064, 1.684, 6.521], [1.692, 1.687, 6.633], [1.705, 5.078, 6.653], [5.063, 3.386, 7.661], [5.072, 6.764, 7.698], [1.694, 3.368, 7.865], [1.706, 0.013, 7.889], [6.664, 3.401, 8.937], [3.474, 3.35, 8.979], [6.693, 0.04, 8.986], [3.477, 6.748, 9.027], [6.42, 5.108, 10.112], [6.39, 1.758, 10.152], [3.625, 4.997, 10.192], [3.877, 1.667, 10.197], [1.505, 4.861, 11.601], [0.388, 2.439, 12.526], [4.337, 1.356, 12.65], [5.721, 5.25, 12.678], [3.411, 3.911, 12.805], [1.735, 0.139, 12.956], [1.083, 4.389, 14.046], [6.305, 0.564, 14.089], [5.31, 3.192, 14.11], [3.886, 6.117, 14.158], [2.484, 2.079, 14.253], [1.726, 6.613, 15.513], [5.85, 5.266, 15.508], [3.191, 4.029, 15.544], [0.398, 2.533, 15.591], [4.499, 1.316, 15.603], [2.449, 1.921, 16.906], [6.511, 0.518, 16.92], [3.824, 6.025, 16.899], [1.095, 4.607, 16.891], [5.171, 3.308, 16.945], [4.491, 1.256, 18.317], [1.786, 6.647, 18.281], [5.844, 5.311, 18.307], [3.126, 3.96, 18.289], [0.419, 2.586, 18.303], [2.445, 1.907, 19.672], [6.537, 0.569, 19.681], [3.819, 5.975, 19.671], [1.102, 4.626, 19.663], [5.152, 3.289, 19.679], [4.489, 1.243, 21.062], [1.808, 6.639, 21.047], [5.863, 5.325, 21.044], [3.108, 3.93, 21.037], [0.401, 2.614, 21.047], [2.397, 1.892, 22.444], [6.582, 0.589, 22.446], [3.856, 5.924, 22.431], [1.103, 4.628, 22.421], [5.118, 3.327, 22.432]]}, "structure_relaxed_in_r2scan": {"lattice_angstrom": [[6.769, 0.0, 0.0], [0.0, 6.769, 0.0], [-0.608, -2.144, 37.995]], "species": ["Zn", "Zn", "Zn", "Zn", "Zn", "Cu", "Cu", "Cu", "Cu", "Cu", "Zn", "Zn", "Zn", "Zn", "Zn", "As", "As", "As", "As", "B", "B", "B", "B", "As", "As", "As", "As", "B", "B", "B", "B", "As", "As", "As", "As", "B", "B", "B", "B", "As", "As", "As", "As", "B", "B", "B", "B", "As", "As", "As", "As", "B", "B", "B", "B", "As", "As", "As", "As", "B", "B", "B", "B", "As", "As", "As", "As", "B", "B", "B", "B", "As", "As", "As", "As", "B", "B", "B", "B", "As", "As", "As", "As", "Zn", "Zn", "Zn", "Zn", "Zn", "As", "Cu", "Cu", "Cu", "Cu", "Cu", "Zn", "Zn", "Zn", "Zn", "Zn", "Cu", "Cu", "Cu", "Cu", "Cu", "Zn", "Zn", "Zn", "Zn", "Zn", "Cu", "Cu", "Cu", "Cu", "Cu", "Zn", "Zn", "Zn", "Zn", "Zn", "Cu", "Cu", "Cu", "Cu", "Cu"], "cartesian_positions_angstrom": [[5.073, 3.387, -14.208], [3.622, 6.028, -14.12], [6.54, 0.74, -14.125], [2.483, 1.912, -14.124], [0.9, 4.856, -14.125], [2.856, 3.994, -12.813], [0.525, 2.774, -12.811], [5.64, 5.608, -12.72], [4.524, 1.165, -12.73], [1.693, 6.767, -12.666], [5.083, 3.385, -11.678], [0.813, 4.877, -11.369], [2.579, 1.893, -11.376], [3.568, 5.87, -11.283], [6.589, 0.89, -11.28], [3.325, 2.15, -8.993], [0.063, 4.617, -8.989], [6.748, 2.032, -8.967], [3.41, 4.735, -8.968], [5.11, 4.986, -7.813], [5.047, 1.781, -7.815], [1.675, 1.788, -7.769], [1.713, 4.979, -7.769], [5.078, -0.001, -6.696], [1.694, -0.001, -6.676], [5.077, 3.383, -6.509], [1.695, 3.383, -6.477], [3.391, 3.382, -5.326], [3.388, 6.76, -5.45], [-0.004, 3.385, -5.328], [-0.002, 6.777, -5.451], [3.386, 5.092, -4.189], [3.39, 1.67, -4.193], [-0.005, 5.098, -4.194], [-0.001, 1.676, -4.19], [5.077, 1.692, -2.992], [5.077, 5.077, -2.992], [1.692, 1.692, -2.992], [1.692, 5.077, -2.992], [5.077, 3.384, -1.795], [5.077, 6.769, -1.795], [1.692, 3.384, -1.795], [1.692, 6.769, -1.795], [0.0, 6.769, -0.598], [0.0, 3.384, -0.598], [3.384, 6.769, -0.598], [3.384, 3.384, -0.598], [0.0, 1.692, 0.598], [0.0, 5.077, 0.598], [3.384, 1.692, 0.598], [3.384, 5.077, 0.598], [1.692, 5.077, 1.795], [1.692, 1.692, 1.795], [5.077, 5.077, 1.795], [5.077, 1.692, 1.795], [1.692, 6.769, 2.992], [1.692, 3.384, 2.992], [5.077, 6.769, 2.992], [5.077, 3.384, 2.992], [3.372, 3.388, 4.186], [3.37, 6.772, 4.181], [0.016, 3.383, 4.19], [0.017, 6.766, 4.188], [3.371, 5.086, 5.377], [3.363, 1.692, 5.376], [0.033, 5.076, 5.389], [0.024, 1.687, 5.386], [5.081, 5.084, 6.512], [5.072, 1.69, 6.51], [1.701, 1.691, 6.639], [1.715, 5.082, 6.645], [5.071, 3.383, 7.658], [5.083, 6.774, 7.688], [1.711, 3.382, 7.862], [1.717, 0.006, 7.879], [6.679, 3.405, 8.92], [3.497, 3.357, 8.988], [6.7, 0.046, 8.974], [3.494, 6.754, 9.014], [6.372, 5.104, 10.083], [6.422, 1.765, 10.153], [3.711, 5.019, 10.185], [3.873, 1.666, 10.21], [1.392, 4.781, 11.7], [0.35, 2.463, 12.577], [4.357, 1.357, 12.702], [5.676, 5.259, 12.852], [3.365, 3.896, 12.903], [1.758, 0.15, 12.885], [1.085, 4.42, 14.144], [6.35, 0.573, 14.108], [5.298, 3.167, 14.149], [3.787, 6.149, 14.181], [2.429, 2.003, 14.309], [1.694, 6.612, 15.578], [5.818, 5.28, 15.566], [3.175, 3.998, 15.595], [0.375, 2.536, 15.658], [4.497, 1.302, 15.66], [2.435, 1.892, 16.953], [6.504, 0.524, 16.974], [3.799, 6.002, 16.936], [1.081, 4.618, 16.932], [5.143, 3.32, 16.987], [4.479, 1.246, 18.37], [1.782, 6.632, 18.349], [5.831, 5.317, 18.361], [3.094, 3.945, 18.34], [0.398, 2.611, 18.351], [2.408, 1.889, 19.723], [6.545, 0.585, 19.731], [3.814, 5.956, 19.73], [1.09, 4.633, 19.711], [5.113, 3.303, 19.717], [4.472, 1.242, 21.088], [1.819, 6.622, 21.089], [5.87, 5.347, 21.083], [3.073, 3.906, 21.072], [0.353, 2.633, 21.072], [2.339, 1.882, 22.505], [6.601, 0.612, 22.505], [3.86, 5.88, 22.507], [1.088, 4.621, 22.473], [5.08, 3.366, 22.504]]}}, {"contact_face": "(110)", "contact_strains_percent": [0.4, -5.3], "area_angstrom2": 68.7, "formula": "As60B54Cu37Zn39", "electron_barrier_eV": 1.37, "hole_barrier_eV": 0.39, "interface_energy_J_per_m2": 0.94, "rough_electron_barriers_at_the_semiconductors_upper_and_lower_faces_from_the_field_in_its_middle_eV": [1.3, 1.45], "k_mesh": [4, 4, 1], "largest_force_eV_per_angstrom": 0.062, "relaxation_settled": true, "thickest_mixed_layer_angstrom": 0.0, "contact_atoms": 76, "contact_atoms_over_3.6_angstrom_from_the_semiconductors": 60, "structure_from_the_learned_potential": {"lattice_angstrom": [[6.769, 0.0, 0.0], [0.0, 10.154, 0.0], [2.095, 5.129, 38.236]], "species": ["Zn", "Zn", "Cu", "Zn", "Zn", "Cu", "Cu", "Zn", "Zn", "Cu", "Cu", "Cu", "Cu", "Cu", "Cu", "Zn", "Cu", "Zn", "Zn", "Zn", "Zn", "As", "As", "As", "As", "As", "As", "B", "B", "B", "B", "B", "B", "As", "As", "As", "As", "As", "As", "B", "B", "B", "B", "B", "B", "As", "As", "As", "As", "As", "As", "B", "B", "B", "B", "B", "B", "As", "As", "As", "As", "As", "As", "B", "B", "B", "B", "B", "B", "As", "As", "As", "As", "As", "As", "B", "B", "B", "B", "B", "B", "As", "As", "As", "As", "As", "As", "B", "B", "B", "B", "B", "B", "As", "As", "As", "As", "As", "As", "B", "B", "B", "B", "B", "B", "As", "As", "As", "As", "As", "As", "B", "B", "B", "B", "B", "B", "As", "As", "As", "As", "As", "As", "B", "B", "B", "B", "B", "B", "As", "As", "As", "As", "As", "As", "Zn", "Zn", "Zn", "Cu", "Zn", "Cu", "Cu", "Cu", "Cu", "Zn", "Cu", "Cu", "Zn", "Zn", "Cu", "Zn", "Zn", "Cu", "Zn", "Cu", "Zn", "Cu", "Zn", "Cu", "Zn", "Cu", "Zn", "Cu", "Zn", "Cu", "Zn", "Cu", "Zn", "Cu", "Zn", "Cu", "Zn", "Cu", "Zn", "Cu", "Zn", "Cu", "Zn", "Cu", "Zn", "Cu", "Zn", "Cu", "Zn", "Cu", "Zn", "Cu", "Zn", "Cu", "Zn"], "cartesian_positions_angstrom": [[0.212, 5.639, -15.461], [4.737, 7.05, -15.501], [4.75, 9.542, -15.6], [4.702, 1.972, -15.52], [2.563, 8.37, -15.56], [2.599, 5.86, -15.736], [4.756, 4.548, -15.561], [0.067, 0.6, -15.238], [2.574, 3.36, -15.589], [2.534, 0.782, -15.604], [0.165, 3.087, -15.42], [0.14, 8.246, -15.371], [1.483, 9.546, -13.637], [1.435, 6.972, -13.67], [5.806, 5.937, -13.436], [3.854, 0.33, -13.566], [1.233, 4.462, -13.534], [5.505, 3.457, -13.527], [1.586, 1.913, -13.492], [3.457, 5.452, -13.455], [5.683, 8.572, -13.302], [5.11, 6.955, -11.438], [1.693, 3.329, -11.467], [1.703, 7.227, -11.338], [5.089, 2.889, -11.284], [5.036, 0.36, -11.31], [1.687, 9.765, -11.287], [3.357, 3.323, -10.231], [3.418, 6.86, -10.222], [6.764, 6.831, -10.196], [0.038, 3.309, -10.203], [6.761, 10.146, -10.134], [3.372, 0.005, -10.106], [3.401, 5.088, -9.084], [0.009, 5.074, -9.067], [3.325, 1.696, -8.928], [0.047, 1.681, -8.931], [6.726, 8.464, -8.925], [3.428, 8.473, -8.92], [1.703, 5.075, -7.849], [5.084, 5.085, -7.844], [1.692, 8.473, -7.768], [5.073, 1.69, -7.779], [1.688, 1.691, -7.709], [5.077, 8.465, -7.709], [1.694, 6.756, -6.607], [5.077, 3.403, -6.608], [1.693, 3.411, -6.586], [5.079, 6.75, -6.584], [1.695, 10.15, -6.548], [5.077, 0.012, -6.553], [3.386, 0.001, -5.363], [3.388, 3.399, -5.394], [3.382, 6.757, -5.393], [0.001, 0.003, -5.364], [-0.003, 3.401, -5.394], [0.005, 6.757, -5.393], [3.385, 1.703, -4.189], [3.385, 5.079, -4.187], [3.386, 8.454, -4.188], [0.001, 1.703, -4.19], [0.0, 5.079, -4.186], [-0.0, 8.455, -4.19], [5.077, 8.461, -2.992], [5.077, 1.692, -2.992], [5.077, 5.077, -2.992], [1.692, 8.461, -2.992], [1.692, 1.692, -2.992], [1.692, 5.077, -2.992], [5.077, 0.0, -1.795], [5.077, 3.384, -1.795], [5.077, 6.769, -1.795], [1.692, 0.0, -1.795], [1.692, 3.384, -1.795], [1.692, 6.769, -1.795], [0.0, 6.769, -0.598], [0.0, 0.0, -0.598], [0.0, 3.384, -0.598], [3.384, 6.769, -0.598], [3.384, 0.0, -0.598], [3.384, 3.384, -0.598], [0.0, 8.461, 0.598], [0.0, 1.692, 0.598], [0.0, 5.077, 0.598], [3.384, 8.461, 0.598], [3.384, 1.692, 0.598], [3.384, 5.077, 0.598], [1.692, 5.077, 1.795], [1.692, 8.461, 1.795], [1.692, 1.692, 1.795], [5.077, 5.077, 1.795], [5.077, 8.461, 1.795], [5.077, 1.692, 1.795], [1.692, 6.769, 2.992], [1.692, 0.0, 2.992], [1.692, 3.384, 2.992], [5.077, 6.769, 2.992], [5.077, 0.0, 2.992], [5.077, 3.384, 2.992], [3.368, 3.382, 4.191], [3.368, 6.768, 4.19], [3.368, -0.002, 4.189], [0.014, 3.382, 4.186], [0.014, 6.765, 4.185], [0.014, -0.0, 4.184], [3.356, 5.076, 5.387], [3.363, 8.461, 5.388], [3.358, 1.689, 5.389], [0.021, 5.073, 5.383], [0.03, 8.46, 5.373], [0.023, 1.691, 5.382], [5.091, 8.459, 6.504], [5.074, 5.075, 6.513], [5.079, 1.686, 6.515], [1.686, 8.459, 6.648], [1.683, 5.074, 6.653], [1.684, 1.688, 6.653], [5.085, 6.775, 7.662], [5.066, 3.381, 7.67], [5.095, 10.142, 7.666], [1.683, 6.77, 7.886], [1.691, 10.148, 7.89], [1.672, 3.381, 7.891], [6.665, 6.764, 8.992], [3.483, 6.774, 8.947], [3.496, 10.138, 8.944], [6.649, 3.39, 8.983], [6.678, 10.147, 9.009], [3.461, 3.378, 8.982], [3.812, 5.088, 10.103], [3.801, 1.667, 10.12], [6.313, 8.453, 10.203], [6.343, 5.074, 10.189], [6.319, 1.701, 10.179], [3.768, 8.457, 10.148], [2.817, 5.447, 12.235], [2.86, 1.016, 12.23], [0.298, 7.524, 12.448], [2.754, 8.569, 12.249], [0.198, 2.414, 12.467], [0.239, 4.978, 12.45], [0.475, -0.14, 12.468], [1.682, 6.312, 14.138], [5.966, 8.698, 14.5], [1.715, 3.78, 14.031], [6.019, 3.614, 14.466], [3.827, 10.0, 14.27], [5.974, 1.027, 14.421], [3.884, 2.43, 14.227], [1.651, 1.246, 14.246], [3.884, 7.47, 14.181], [6.002, 6.141, 14.432], [3.861, 4.932, 14.414], [1.646, 8.866, 14.312], [2.904, 3.577, 16.413], [5.115, 4.752, 16.597], [2.91, 8.657, 16.474], [5.08, 9.841, 16.583], [0.762, 4.936, 16.187], [2.902, 6.134, 16.432], [5.056, 2.248, 16.606], [0.698, 2.448, 16.238], [0.734, 10.034, 16.276], [2.913, 1.045, 16.428], [5.047, 7.317, 16.6], [0.699, 7.484, 16.259], [1.957, 2.218, 18.5], [4.152, 3.386, 18.709], [1.965, 7.284, 18.529], [4.164, 8.452, 18.705], [6.576, 3.576, 18.326], [1.962, 4.756, 18.515], [4.112, 11.025, 18.718], [6.528, 1.063, 18.334], [6.58, 8.648, 18.313], [1.962, 9.832, 18.526], [4.118, 5.938, 18.719], [6.538, 6.129, 18.331], [1.022, 10.999, 20.584], [3.211, 2.025, 20.778], [1.016, 5.925, 20.619], [3.224, 7.064, 20.799], [5.636, 2.207, 20.436], [1.026, 3.385, 20.585], [3.188, 9.623, 20.776], [5.604, 9.829, 20.439], [5.626, 7.269, 20.427], [1.014, 8.452, 20.598], [3.169, 4.581, 20.849], [5.57, 4.766, 20.472]]}, "structure_relaxed_in_r2scan": {"lattice_angstrom": [[6.769, 0.0, 0.0], [0.0, 10.154, 0.0], [2.2, 5.1, 38.268]], "species": ["Zn", "Zn", "Cu", "Zn", "Zn", "Cu", "Cu", "Zn", "Zn", "Cu", "Cu", "Cu", "Cu", "Cu", "Cu", "Zn", "Cu", "Zn", "Zn", "Zn", "Zn", "As", "As", "As", "As", "As", "As", "B", "B", "B", "B", "B", "B", "As", "As", "As", "As", "As", "As", "B", "B", "B", "B", "B", "B", "As", "As", "As", "As", "As", "As", "B", "B", "B", "B", "B", "B", "As", "As", "As", "As", "As", "As", "B", "B", "B", "B", "B", "B", "As", "As", "As", "As", "As", "As", "B", "B", "B", "B", "B", "B", "As", "As", "As", "As", "As", "As", "B", "B", "B", "B", "B", "B", "As", "As", "As", "As", "As", "As", "B", "B", "B", "B", "B", "B", "As", "As", "As", "As", "As", "As", "B", "B", "B", "B", "B", "B", "As", "As", "As", "As", "As", "As", "B", "B", "B", "B", "B", "B", "As", "As", "As", "As", "As", "As", "Zn", "Zn", "Zn", "Cu", "Zn", "Cu", "Cu", "Cu", "Cu", "Zn", "Cu", "Cu", "Zn", "Zn", "Cu", "Zn", "Zn", "Cu", "Zn", "Cu", "Zn", "Cu", "Zn", "Cu", "Zn", "Cu", "Zn", "Cu", "Zn", "Cu", "Zn", "Cu", "Zn", "Cu", "Zn", "Cu", "Zn", "Cu", "Zn", "Cu", "Zn", "Cu", "Zn", "Cu", "Zn", "Cu", "Zn", "Cu", "Zn", "Cu", "Zn", "Cu", "Zn", "Cu", "Zn"], "cartesian_positions_angstrom": [[0.174, 5.615, -15.461], [4.698, 7.051, -15.509], [4.706, 9.536, -15.61], [4.656, 1.965, -15.536], [2.521, 8.408, -15.599], [2.536, 5.887, -15.756], [4.71, 4.557, -15.592], [0.02, 0.568, -15.215], [2.526, 3.392, -15.677], [2.465, 0.83, -15.641], [0.146, 3.049, -15.41], [0.123, 8.217, -15.357], [1.486, 9.549, -13.64], [1.438, 6.969, -13.674], [5.745, 5.962, -13.45], [3.826, 0.34, -13.585], [1.178, 4.478, -13.52], [5.477, 3.49, -13.552], [1.561, 1.892, -13.481], [3.412, 5.366, -13.48], [5.71, 8.638, -13.287], [5.146, 6.943, -11.43], [1.709, 3.322, -11.469], [1.725, 7.192, -11.34], [5.103, 2.935, -11.292], [5.051, 0.326, -11.317], [1.697, 9.768, -11.294], [3.378, 3.329, -10.23], [3.437, 6.848, -10.228], [6.793, 6.824, -10.192], [0.047, 3.319, -10.207], [6.775, 10.146, -10.146], [3.385, -0.002, -10.13], [3.414, 5.084, -9.078], [0.02, 5.072, -9.057], [3.345, 1.687, -8.944], [0.053, 1.677, -8.942], [6.741, 8.468, -8.931], [3.44, 8.471, -8.933], [1.714, 5.076, -7.845], [5.093, 5.08, -7.836], [1.706, 8.474, -7.773], [5.082, 1.685, -7.782], [1.701, 1.684, -7.722], [5.087, 8.465, -7.716], [1.701, 6.759, -6.609], [5.084, 3.394, -6.608], [1.702, 3.405, -6.593], [5.084, 6.75, -6.584], [1.703, 10.146, -6.552], [5.084, 0.011, -6.555], [3.391, 0.002, -5.364], [3.393, 3.394, -5.395], [3.387, 6.758, -5.393], [0.006, 0.002, -5.367], [0.005, 3.397, -5.397], [0.01, 6.757, -5.394], [3.386, 1.7, -4.188], [3.386, 5.076, -4.189], [3.388, 8.454, -4.189], [0.003, 1.701, -4.19], [0.002, 5.076, -4.189], [0.001, 8.454, -4.19], [5.077, 8.461, -2.992], [5.077, 1.692, -2.992], [5.077, 5.077, -2.992], [1.692, 8.461, -2.992], [1.692, 1.692, -2.992], [1.692, 5.077, -2.992], [5.077, 0.0, -1.795], [5.077, 3.384, -1.795], [5.077, 6.769, -1.795], [1.692, 0.0, -1.795], [1.692, 3.384, -1.795], [1.692, 6.769, -1.795], [0.0, 6.769, -0.598], [0.0, 0.0, -0.598], [0.0, 3.384, -0.598], [3.384, 6.769, -0.598], [3.384, 0.0, -0.598], [3.384, 3.384, -0.598], [0.0, 8.461, 0.598], [0.0, 1.692, 0.598], [0.0, 5.077, 0.598], [3.384, 8.461, 0.598], [3.384, 1.692, 0.598], [3.384, 5.077, 0.598], [1.692, 5.077, 1.795], [1.692, 8.461, 1.795], [1.692, 1.692, 1.795], [5.077, 5.077, 1.795], [5.077, 8.461, 1.795], [5.077, 1.692, 1.795], [1.692, 6.769, 2.992], [1.692, 0.0, 2.992], [1.692, 3.384, 2.992], [5.077, 6.769, 2.992], [5.077, 0.0, 2.992], [5.077, 3.384, 2.992], [3.368, 3.381, 4.19], [3.367, 6.77, 4.189], [3.367, -0.001, 4.189], [0.012, 3.382, 4.187], [0.013, 6.767, 4.186], [0.013, 0.001, 4.186], [3.351, 5.076, 5.382], [3.357, 8.463, 5.386], [3.353, 1.687, 5.39], [0.012, 5.073, 5.381], [0.02, 8.461, 5.375], [0.015, 1.692, 5.384], [5.081, 8.46, 6.506], [5.063, 5.075, 6.511], [5.071, 1.686, 6.52], [1.678, 8.46, 6.642], [1.676, 5.076, 6.642], [1.676, 1.688, 6.65], [5.072, 6.773, 7.665], [5.05, 3.383, 7.676], [5.082, 10.141, 7.68], [1.671, 6.768, 7.866], [1.677, 10.146, 7.88], [1.662, 3.384, 7.872], [6.656, 6.763, 8.981], [3.464, 6.773, 8.94], [3.475, 10.138, 8.948], [6.64, 3.392, 8.973], [6.667, 10.146, 9.022], [3.44, 3.382, 8.983], [3.782, 5.096, 10.11], [3.766, 1.665, 10.125], [6.307, 8.436, 10.197], [6.342, 5.075, 10.178], [6.312, 1.714, 10.168], [3.739, 8.451, 10.148], [2.787, 5.514, 12.25], [2.841, 0.974, 12.259], [0.265, 7.534, 12.457], [2.744, 8.527, 12.266], [0.176, 2.428, 12.464], [0.195, 4.98, 12.448], [0.504, -0.121, 12.532], [1.673, 6.362, 14.163], [5.987, 8.695, 14.526], [1.71, 3.823, 14.037], [6.037, 3.614, 14.463], [3.858, 10.007, 14.278], [5.999, 1.019, 14.454], [3.908, 2.443, 14.209], [1.656, 1.315, 14.281], [3.904, 7.482, 14.21], [6.016, 6.146, 14.441], [3.876, 4.935, 14.396], [1.665, 8.912, 14.353], [2.895, 3.573, 16.399], [5.113, 4.726, 16.593], [2.929, 8.656, 16.49], [5.088, 9.818, 16.602], [0.754, 4.968, 16.209], [2.907, 6.127, 16.423], [5.059, 2.228, 16.61], [0.693, 2.481, 16.269], [0.735, 10.071, 16.311], [2.923, 1.044, 16.418], [5.057, 7.295, 16.62], [0.708, 7.522, 16.298], [1.974, 2.206, 18.492], [4.17, 3.353, 18.72], [1.993, 7.273, 18.528], [4.192, 8.427, 18.732], [6.58, 3.604, 18.342], [1.986, 4.743, 18.518], [4.137, 10.992, 18.719], [6.54, 1.087, 18.359], [6.586, 8.666, 18.333], [1.979, 9.822, 18.533], [4.149, 5.9, 18.724], [6.56, 6.156, 18.353], [1.06, 10.986, 20.599], [3.243, 1.988, 20.778], [1.062, 5.896, 20.644], [3.249, 7.035, 20.796], [5.671, 2.216, 20.478], [1.074, 3.364, 20.61], [3.224, 9.599, 20.78], [5.643, 9.844, 20.449], [5.659, 7.267, 20.461], [1.055, 8.434, 20.615], [3.211, 4.554, 20.852], [5.617, 4.774, 20.492]]}}], "notes_on_the_results": {"notes": ["in cells 1 and 2 the two interfaces together are rich in the semiconductor's anions, as the search could choose among a face's endings and add atoms; a real contact with fewer to draw on could have another barrier", "the search could add or remove atoms at the chemical potentials given, as if from a reservoir, and the interface energy includes what that gained; had the two crystals been their only source, with pure elements left over, the same cells would give 1.12 J/m², or less if those elements reacted in turn"]}, "run_times": ["structure search with the learned potential PET-MAD, 2 runs (124 to 190 atoms): 856 to 977 s each on 16 vCPUs (AMD EPYC).", "r²SCAN relaxation in our DFT code, 2 runs (124 to 190 atoms): 134 to 381 s each on 16 vCPUs (AMD EPYC, Intel Xeon).", "r²SCAN single point in our DFT code (124 atoms): 920 s on 16 vCPUs (Intel Xeon).", "r²SCAN single point in our DFT code (190 atoms): 172 s on 60 vCPUs (AMD EPYC)."]}